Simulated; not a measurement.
{"formula": "Ge2SiO6", "space_group": "C2/c", "property": "orbital make-up of the electronic states", "method": {"name": "r²SCAN, with Löwdin's projections of the states", "program": "our DFT code", "known_error": "In our tests on 61 crystals, our DFT code and VASP agreed within 0.05 eV on a centre and 1 point on a share nine times in ten, but another choice of orbitals often changes a share by 10 to 60% of itself, and typically moves a centre by 0.1 eV, or by 0.3 for an early metal's d and 0.7 for a metal's p."}, "notes": ["Our DFT code projects the states on free atoms' orbitals, made orthogonal by Löwdin's method, and our own script averages over energy, so counts and shares are approximate.", "A shell's centre is the mean energy of the middle 80% of its filled states, over all its element's atoms, and its marks are the means around their 10% and 90% points. Its count includes its share of the bonds, so a formally empty shell has one too.", "What a shell has below the lowest energy that is counted, as in the 2s bands of N, O and F, is left out, so its count can be short.", "Energies are from the valence-band top, and states are counted down to −12 eV, or −17 for Ge 4s. A shell may have gaps between its marks, so its centre is a mean and needn't be a level. Weight in a distant band can pull a mark far out, and the centre too.", "The shares of the highest filled and the lowest empty state are means over any states that are degenerate with them. Those within 0.3 eV can differ, since a flatter band nearby can outweigh that state.", "The rest of the states lies in shells that aren't named, such as most elements' outer s, or in no orbital, as between the atoms.", "The remaining notes are on the crystal's structure and ground state.", "The crystal's structure is within 0.1 Å of space group Ibam.", "The gap in r²SCAN is typically 20 to 30% too narrow, by our tests."], "structure": {"cell": {"a": 10.689, "b": 11.198, "c": 5.162, "beta": 118.77}, "sites": [["Ge", "8f", 0.2495, 0.0839, 0.378], ["Si", "4e", 0, 0.2509, 0.25], ["O", "8f", 0.0983, 0.3329, 0.537], ["O", "8f", 0.0989, 0.169, 0.1604], ["O", "8f", 0.2485, 0.0496, 0.7076]], "relaxed_in": "r²SCAN", "starting_structure": "a calculated one from the Alexandria database"}, "values": {"filled_shells": {"Ge 4s": {"electrons_per_atom": 0.5, "centre_eV": -7.7, "lower_mark_eV": -8.8, "upper_mark_eV": -5.0}, "Ge 4p": {"electrons_per_atom": 1.0, "centre_eV": -4.21, "lower_mark_eV": -6.2, "upper_mark_eV": -1.8}, "Si 3p": {"electrons_per_atom": 0.9, "centre_eV": -3.93, "lower_mark_eV": -6.4, "upper_mark_eV": -1.9}, "O 2p": {"electrons_per_atom": 5.1, "centre_eV": -2.29, "lower_mark_eV": -6.2, "upper_mark_eV": -0.5}}, "shares_within_0.3_eV_of_the_valence_band_top_percent": {"O 2p": 99, "the rest": 1}, "shares_within_0.3_eV_of_the_conduction_band_bottom_percent": {"Ge 4s": 47, "O 2p": 16, "Ge 4p": 3, "Si 3p": 1, "the rest": 34}, "shares_of_the_highest_filled_state_percent": {"O 2p": 99, "the rest": 1}, "shares_of_the_lowest_empty_state_percent": {"Ge 4s": 49, "O 2p": 15, "the rest": 36}}, "ground_state": {"method": "r²SCAN", "program": "our DFT code", "energy_above_hull_meV_per_atom": 76, "magnetic_order": "none"}, "run_times": {"this_property": ["Our DFT code, r²SCAN single point with density of states (18 atoms, 96 k-points, 768-point k-mesh for the density of states): 24 s on 16 vCPUs (AMD EPYC)."]}}